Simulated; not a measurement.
{"formula": "Yb", "space_group": "Fm-3m", "property": "sound speeds, the Debye temperature, and rough estimates of the thermal conductivity", "method": {"name": "Christoffel's equation for sound, starting from the crystal as relaxed in rev-vdW-DF2", "program": "VASP 6.6.1", "run_in": "rev-vdW-DF2", "by_quantity": ["Debye temperature, longitudinal speed of sound, transverse speed of sound: rev-vdW-DF2, from the elastic constants"], "in_general": "The elastic constants, from strained cells in the ground state's own method, give the speeds and the Debye temperature. Cahill's model gives the conductivity of a glass, and Slack's formula a rough one for the crystal, with no scattering calculated and the anharmonicity guessed from Poisson's ratio. In our test on 51 measured crystals, with r²SCAN's elastic constants, Slack's was typically off by a factor of 2.6, either way. The ground state's own program gives the stresses. Our own scripts fit the elastic constants to them, and apply the published formulas."}, "values": {"longitudinal_sound_speed_of_a_polycrystal_in_km/s": 2.03, "shear_sound_speed_of_a_polycrystal_in_km/s": 1.14, "Debye_mean_of_the_sound_speeds_in_km/s": 1.12, "highest_sound_speed_in_any_direction_in_km/s": 2.57, "lowest_sound_speed_in_any_direction_in_km/s": 0.52, "acoustic_impedance_of_a_polycrystal_in_MRayl": 17.5, "Debye_temperature_from_the_elastic_constants_in_K": 104, "least_lattice_thermal_conductivity_at_300_K_by_Cahill's_model_in_W/(m_K)": 0.23, "lattice_thermal_conductivity_at_300_K_by_Slack's_formula_in_W/(m_K)": null}, "structure": {"cell": {"a": 5.106}, "sites": [["Yb", "4a", 0, 0, 0]], "relaxed_in": "rev-vdW-DF2", "starting_structure": "a measured one from the Crystallography Open Database"}, "notes_on_the_results": {"notes": ["Sound, from the elastic constants by VASP's rev-vdW-DF2: in a polycrystal 2.03 km/s lengthwise and 1.14 in shear, from a bulk modulus of 20.5 GPa, a shear modulus of 11.3 GPa and a density of 8.64 g/cm³. Its acoustic impedance is 17.5 MRayl.", "The three waves' speeds in km/s are 1.78, 1.78 and 1.66 along a. Over all directions they range from 0.52 to 2.57.", "Debye temperature: 104 K, from a mean speed of 1.12 km/s, which is over the single crystal's directions and weights the slowest waves most.", "Cahill's model gives 0.23 W/(m K) at 300 K for the conductivity that its lattice would have as a glass, which is roughly the least that it could have.", "In rev-vdW-DF2 it is a metal, whose electrons carry and scatter heat, so Slack's estimate is left out."]}, "run_times": {"this_calculation": ["The learned potential PET-OMat, finite-difference Hessian to precondition DFT's relaxation, 2 runs (1 atom): 1 s each on 4 vCPUs (AMD EPYC).", "VASP, rev-vdW-DF2 relaxation in a fixed cell for the elastic constants, 2 runs (1 atom, 23×23×23 k-mesh, 1 step): 2.4 to 2.6 min each on 16 vCPUs.", "Together these used 80 vCPU-minutes."]}}